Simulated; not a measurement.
{"formula": "CrV3Se8", "space_group": "R-3m", "property": "Bader charges", "method": {"name": "r²SCAN+rVV10, with Bader's analysis of the density", "program": "our DFT code", "known_error": "In our tests on over 100 crystals, our DFT code's and VASP's mean charges of an element differed by 0.01 e in the median, and by about 0.3 e at most, in perchlorates, where our DFT code's match a calculation with all the electrons."}, "notes": ["A Bader charge is not an oxidation state: in a salt it's usually smaller, and in an alloy it also counts how the atoms share the space.", "Our own script averages the atoms' charges, and gives any maximum of the density on a bond between two like atoms of a non-metal or metalloid to those atoms.", "Electrons between the atoms, as in an electride, count as an atom's unless the density has a maximum there.", "The remaining notes are on the crystal's structure and ground state.", "Without a U, r²SCAN+rVV10 can turn an insulating sulfide or selenide with moments into a metal, as r²SCAN did GaV₄S₈ in our tests, though most such metals had no gap in HSE06 either.", "r²SCAN+rVV10 can give a metal moments that are too large, or that the real one lacks, and can choose the wrong order."], "caution": "The crystal's structure or ground state is in some doubt; see the notes after the results.", "values": {"mean_charges_e": {"Cr": 1.17, "V": 1.41, "Se": -0.68}, "mean_basin_volumes_Å3": {"Cr": 10.0, "V": 9.6, "Se": 26.4}}, "structure": {"cell": {"a": 6.758, "c": 18.969}, "sites": [["Cr", "3a", 0, 0, 0], ["V", "9e", 0.5, 0, 0], ["Se", "6c", 0, 0, 0.2522], ["Se", "18h", 0.1662, 0.8338, 0.0816]], "relaxed_in": "r²SCAN+rVV10", "starting_structure": "a calculated one from the Alexandria database"}, "ground_state": {"method": "r²SCAN+rVV10", "program": "our DFT code", "energy_above_hull_meV_per_atom": 35, "magnetic_order": "ferrimagnetic", "kind_of_order_is_decided_in_this_method": false}, "notes_on_the_results": {"notes": ["The remaining notes are on the crystal's structure and ground state.", "The magnetic order is undecided, since the lowest states are too close to rank with confidence.", "Against the structure on which the magnetic orders were first compared, the lowest one's relaxation strains the crystal by up to 1.3%."]}, "run_times": {"this_property": ["Our DFT code, r²SCAN+rVV10 single point with Bader charges (12 atoms, 8×8×8 k-mesh, spin-polarised): 75 s on 16 vCPUs (AMD EPYC)."]}}